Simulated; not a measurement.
{"formula": "SnGeS3", "space_group": "P2_1/c", "property": "an insulator's quasiparticle gap, as photoemission measures it", "method": {"name": "G₀W₀, starting from the crystal as relaxed in r²SCAN+rVV10", "program": "dft", "settings": {"start": "r²SCAN"}, "as_run": ["G₀W₀ from r²SCAN, by the DFT code, on the structure that r²SCAN+rVV10 relaxed in the DFT code, with the screening's full dependence on frequency and without spin–orbit coupling or phonons."], "by_quantity": ["band gap, least direct gap: G₀W₀ from r²SCAN"], "in_general": "One step of many-body perturbation theory corrects a starting functional's band edges for screened exchange and correlation. Excitons, phonons and spin–orbit coupling, which usually lower absorption edges, are left out. Started from r²SCAN it averaged 0.1 eV above 24 simple solids' measured gaps, and started from HSE06 0.3, scattering by 0.2. From r²SCAN, shallow filled d levels left gaps too narrow, by 1.4 eV in CuCl and 0.5 in ZnO, probably partly because our basis is incomplete. The DFT code calculates the quasiparticle levels. Our own scripts extrapolate them in plane waves and k-points, interpolate the corrections onto the crystal's denser bands, and for heavy atoms may estimate spin–orbit coupling from its effect in r²SCAN."}, "notes": ["G₀W₀ from r²SCAN, by the DFT code, on the structure that r²SCAN+rVV10 relaxed in the DFT code, with the screening's full dependence on frequency and without spin–orbit coupling or phonons."], "structure": {"cell": {"a": 7.312, "b": 10.14, "c": 6.849, "beta": 105.2}, "sites": [["Sn", "4e", 0.1234, 0.0802, 0.2743], ["Ge", "4e", 0.3177, 0.7093, 0.4966], ["S", "4e", 0.0529, 0.6769, 0.9196], ["S", "4e", 0.2225, 0.5054, 0.415], ["S", "4e", 0.4907, 0.2159, 0.6873]], "relaxed_in": "r²SCAN+rVV10", "starting_structure": "a measured one from the Crystallography Open Database"}, "values": {"band_gap_by_G₀W₀_from_r²SCAN_in_eV": 2.54, "least_direct_gap_by_G₀W₀_from_r²SCAN_in_eV": 2.7, "excess_of_the_least_direct_gap_over_the_band_gap_by_G₀W₀_from_r²SCAN_in_eV": 0.15}, "notes_on_the_results": {"notes": ["Band gap by G₀W₀: 2.54 eV, indirect, from the zone-boundary point k = (0.5, 0, 0) to Γ. The least direct gap is 2.70 eV, at a point near k = (0.31, 0, 0.03). Here k is in the reciprocal axes of the conventional cell.", "In r²SCAN without rVV10, G₀W₀'s two edge states lie 1.66 eV apart. With bare exact exchange in place of r²SCAN's exchange and correlation they would lie 7.4 eV apart, so screening takes back 4.8 eV. The quasiparticles' weights Z are 0.77 at the top and 0.78 at the bottom.", "Convergence: 12 k-points, with the screening and the empty bands cut off at 100 eV, give an unconverged 2.55 eV. Extrapolating the mesh, from 8 and 12 points, changes that by +0.02 eV. Extrapolating the basis, by runs with harder PAW files and cutoffs of up to 260 eV on a coarser mesh, and by a remainder that is fitted to higher cutoffs in small cells, changes it by −0.03 eV. The numerical error is about ±0.06 eV, mostly from the basis.", "Spin–orbit coupling changes r²SCAN's gap by under 0.02 eV."], "on_the_method": {"caveats": ["The numerical error is about ±0.06 eV, mostly from the basis."], "uncertainty_of_the_calculation": {"band gap": "0.06 eV"}}}, "run_times": {"this_calculation": ["G₀W₀@r²SCAN quasiparticle energies with their ground state, 3 runs (20 atoms): from 22 s (2×2×2 k-mesh, 1,205 bands, 100 eV screening cutoff) to 46 s (2 k-points, 2,467 bands, 165 eV screening cutoff) on 16 vCPUs (AMD EPYC), summing to 1.7 min.", "G₀W₀@r²SCAN quasiparticle energies with their ground state, 2 runs (20 atoms, 2 k-points): 37 s (1,205 bands, 100 eV screening cutoff) and 1.7 min (1,305 bands, 105 eV screening cutoff) on 4 vCPUs (Intel Xeon).", "G₀W₀@r²SCAN quasiparticle energies with their ground state (20 atoms, 2 k-points, 4,773 bands, 260 eV screening cutoff): 57 s on 60 vCPUs (AMD EPYC).", "r²SCAN+rVV10 single point with band energies, 2 runs (20 atoms, 20 k-points): 8 s (bands at 5 k-points) and 9 s (bands at 1 k-point) on 4 vCPUs (AMD EPYC).", "r²SCAN single point (20 atoms, 20 k-points): 8 s on 4 vCPUs (AMD EPYC).", "r²SCAN single point (20 atoms, 90 k-points): 15 s on 16 vCPUs (AMD EPYC).", "r²SCAN single point with band energies, 2 runs (20 atoms, 20 k-points): 9 s (bands at 30 k-points) and 16 s (bands at 78 k-points) on 16 vCPUs (AMD EPYC).", "r²SCAN single point with band energies (20 atoms, 20 k-points, bands at 10 k-points): 10 s on 4 vCPUs (AMD EPYC).", "r²SCAN+SOC single point with band energies (20 atoms, 20 k-points, with a search for the band edges over many further k-points): 20 s on 16 vCPUs (AMD EPYC).", "Together these used 1.9 vCPU-hours."]}}